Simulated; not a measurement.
{"formula": "Ba2NiF6", "space_group": "I4/mmm", "property": "surface energy and band edges", "of": {"face": "(0 0 1)", "terminations": ["NiF2, with F at 1.94 Å beneath it as cut", "F, with Ba at 0.48 Å beneath it as cut"]}, "method": {"name": "r²SCAN+U (U = 2.4 eV on Ni) on a slab, with HSE06 for the band edges that are marked so", "program": "dft", "known_error": "Magnets with a gap are untested, and on ten faces of other crystals ionisation energies were on average 0.8 eV too low in r²SCAN and 0.4 eV off in HSE06, and up to 1.7 and 1.1 too low. No slab in those tests had a U."}, "notes": ["The slab was started in the crystal's magnetic order, and no other was tried at the face.", "The band edges are the crystal's own, and leave out the face's states in the gap, which either side may hold.", "The moments are sizes, for each element's outermost atoms, however deep those lie. Each is within a sphere whose radius is about 0.4 of its atom's shortest bond, so a change in that bond at the face changes the value by that alone.", "The cut breaks 24.1 Ba–F (3.17 Å) and 6.0 Ni–F (1.94 Å) bonds per nm², for the two new faces together.", "The slab's two sides differ, so its energy and stress are their means, and any pair of numbers is in the order of the terminations.", "With a U, the d or f electrons at a face may have several states, and no other was sought.", "The slab is bare and stoichiometric. A learned potential (PET-OMat) chose its cut and starting positions, from which r²SCAN+U relaxed it, with its middle held. A reconstruction may have been missed.", "The remaining notes are on the crystal's structure and ground state.", "A real form can lie above another if it is made at high pressure or temperature. DFT can also misrank two forms, as r²SCAN puts rutile above anatase, and hcp Co above bcc.", "In our tests on five chlorides and bromides, the gap in r²SCAN with a U was up to 1.5 eV too narrow. We have tested no fluoride, whose gap may be several eV too narrow.", "r²SCAN+U can choose the wrong magnetic order, or give one to a crystal that really has none."], "caution": "Some of these results are doubtful; see the notes after them.", "values": {"mean_surface_energy_J_per_m2": 0.75, "ionisation_energy_eV": [6.57, 6.72], "electron_affinity_eV": [1.55, 1.69], "ionisation_energy_hse06_eV": [7.16, 7.37], "electron_affinity_hse06_eV": [0.94, 1.15], "empty_surface_states_below_conduction_bottom_eV": 1.04, "mean_tensile_surface_stress_averaged_over_directions_N_per_m": 1.9, "outer_atoms_move_out_from_slab_middle_A": [{"Ni": -0.08, "F": -0.07}, {"F": 0.21}], "moment_within_spheres_of_topmost_atoms_μB": [{"Ni": 1.69}, {"Ni": 1.72}], "their_moment_within_spheres_in_the_crystal_μB": [{"Ni": 1.72}, {"Ni": 1.72}]}, "structure": {"cell": {"a": 4.075, "c": 16.151}, "sites": [["Ba", "4e", 0, 0, 0.3499], ["Ni", "2a", 0, 0, 0], ["F", "4c", 0, 0.5, 0], ["F", "4d", 0, 0.5, 0.25], ["F", "4e", 0, 0, 0.1201]], "relaxed_in": "r²SCAN+U (U = 2.4 eV on Ni)", "starting_structure": "a calculated one from the Materials Project", "slab": {"atoms": 54, "thickness_A": 24.2, "surface_cell": {"a": 5.76, "b": 5.76, "gamma": 90.0}}}, "ground_state": {"method": "r²SCAN+U", "program": "dft", "energy_above_hull_meV_per_atom": 6, "magnetic_order": "antiferromagnetic"}, "notes_on_the_results": {"notes": ["Relaxed in a learned potential, the crystal itself gains a little by distorting, which may have lowered this surface energy by up to 0.04 J/m².", "Another cut of this face gives 0.88 J/m², as the mean of its two sides.", "The remaining notes are on the crystal's structure and ground state.", "The crystal lies 6 meV per atom above another structure of this formula, one from our own calculations in space group P-3m1."]}, "run_times": {"this_property": ["The learned potential PET-OMat, first guess at the structure, which DFT may not use (18 atoms): 12 s on 4 vCPUs (AMD EPYC).", "The learned potential PET-OMat, screening and relaxations of candidate slabs, 4 runs: from 1.7 min (at most 96 atoms, 1 face) to 5.7 min (at most 96 atoms, 8 faces) on 16 vCPUs (AMD EPYC), summing to 16 min.", "r²SCAN+U relaxation in a fixed cell, 8 runs (spin-polarised, cell with vacuum): from 30 s (54 atoms, 9 k-points, 3 steps) to 3.2 min (108 atoms, 4 k-points, 7 steps) on 16 vCPUs (AMD EPYC), summing to 9.3 min.", "r²SCAN+U single point, 13 runs (spin-polarised, cell with vacuum): from 18 s (36 atoms, 9 k-points) to 2.8 min (108 atoms, 6 k-points) on 16 vCPUs (AMD EPYC), summing to 13 min.", "r²SCAN+U single point, 4 runs (spin-polarised): from 27 s (18 atoms, 63 k-points) to 42 s (36 atoms, 9 k-points, cell with vacuum) on 4 vCPUs (AMD EPYC), summing to 2.3 min.", "r²SCAN+U single point with band energies, 4 runs (spin-polarised, cell with vacuum): from 1.7 min (54 atoms, 16 k-points, bands at 28 k-points) to 5.0 min (108 atoms, 6 k-points, bands at 17 k-points) on 16 vCPUs, summing to 13 min.", "r²SCAN+U single point with band energies, 2 runs (18 atoms, bands at 1 k-point, spin-polarised): 15 s (24 k-points) and 20 s (36 k-points) on 4 vCPUs (AMD EPYC).", "HSE06 single point with band energies (18 atoms, 24 k-points, bands at 3 k-points, spin-polarised): 31 s on 16 vCPUs (AMD EPYC).", "HSE06 single point, 4 runs (spin-polarised, cell with vacuum): from 1.9 min (36 atoms, 9 k-points) to 5.8 min (72 atoms, 4 k-points) on 16 vCPUs (AMD EPYC), summing to 14 min.", "Together these used 17 vCPU-hours.", "These runs were for 4 cuts of its faces together."]}}